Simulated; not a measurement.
{"formula": "La4Au3Zn", "space_group": "Pmm2", "property": "relaxed structure and formation energy", "method": {"name": "r²SCAN", "program": "our DFT code", "known_error": "On alloys and other crystals with few anions or none in our tests, it missed measured formation enthalpies by 0.05 eV per atom and volumes by 1.5% on average. Its competing phases and elements may have used any of our builds. Put on one zero, their energies agreed within 0.13 meV per atom in nine of ten, but about one magnetic run in fifty ended in another state."}, "notes": ["A learned potential took the relaxation's first steps, and DFT finished it. No distortion of lower symmetry was looked for, except any that an order of spins or orbitals brings, so the crystal may be unstable against one.", "The values with spin–orbit coupling rest on a further run, with no atom moved and the spins started along c. All the others leave it out. In our tests on six compounds, our DFT code and VASP differed by 0.01 eV per atom on average in the coupling's effect on the formation energy.", "The hull is built from a list of measured and predicted phases of these elements, in the same method. Most of those were relaxed by a learned potential and then loosely by DFT, which in a few left the potential's cell as it was.", "In our tests the cohesive energies of 22 transition metals missed by 0.4 eV per atom on average, and a compound carries its elements' errors in proportion.", "The states at the Fermi level are averaged over about 0.1 eV.", "A label such as La1 counts that element's sites, in the structure's order.", "The formation energy is relative to double hcp La, fcc Au and hcp Zn.", "Our list of phases has no other structure of this formula, so none was compared."], "caution": "Some of these results are doubtful; see the notes after them.", "structure": {"cell": {"a": 4.018, "b": 4.78, "c": 11.542}, "sites": [["La", "1a", 0, 0, 0], ["La", "1b", 0, 0.5, 0.2735], ["La", "1c", 0.5, 0, 0.5015], ["La", "1d", 0.5, 0.5, 0.7714], ["Au", "1a", 0, 0, 0.7212], ["Au", "1b", 0, 0.5, 0.5492], ["Au", "1c", 0.5, 0, 0.2154], ["Zn", "1d", 0.5, 0.5, 0.059]], "relaxed_in": "r²SCAN", "before_relaxation": {"source": "a calculated one from the Alexandria database", "space_group": "Pmm2", "cell": {"a": 4.01, "b": 4.82, "c": 11.577}, "sites": [["La", "1a", 0, 0, 0], ["La", "1b", 0, 0.5, 0.2757], ["La", "1c", 0.5, 0, 0.502], ["La", "1d", 0.5, 0.5, 0.7745], ["Au", "1a", 0, 0, 0.7227], ["Au", "1b", 0, 0.5, 0.5505], ["Au", "1c", 0.5, 0, 0.2172], ["Zn", "1d", 0.5, 0.5, 0.0588]]}}, "values": {"formation_energy_eV_per_atom": -0.741, "energy_above_hull_meV_per_atom": 16, "cohesive_energy_eV_per_atom": 4.17, "band_gap_eV": 0.0, "states_at_fermi_level_per_eV_per_atom": 0.7, "unenhanced_sommerfeld_coefficient_mJ_per_K2_per_mol_of_atoms": 1.64, "density_g_per_cm3": 9.08, "volume_Å3_per_atom": 27.71, "magnetic_order": "ferromagnetic", "kind_of_order_is_decided_in_this_method": false, "net_moment_μB_per_formula_unit": 0.3, "formation_energy_with_spin_orbit_eV_per_atom": -0.764, "band_gap_with_spin_orbit_eV": 0.0, "dimensions_of_bonding": 3, "is_polar": true, "nearest_neighbours_Å": {"Au–Zn": 3.0, "Au–Au": 3.11, "La–Au": 3.17, "La–Zn": 3.19}, "neighbours": {"La1": "4 Zn at 3.20 Å, 3 Au (2 at 3.20 and 1 at 3.22 Å) and 8 La (2 at 3.96, 2 at 4.02 and 4 at 4.09 Å)", "La2": "5 Au (1 at 3.18 and 4 at 3.19 Å), 2 Zn at 3.19 Å and 8 La (2 at 3.96, 2 at 4.02 and 4 at 4.08 Å)", "La3": "7 Au (4 at 3.17, 2 at 3.23 and 1 at 3.30 Å) and 8 La (2 at 3.93, 2 at 4.02 and 4 at 4.08 Å)", "La4": "6 Au (4 at 3.18 and 2 at 3.26 Å), 1 Zn at 3.32 Å and 8 La (2 at 3.93, 2 at 4.02 and 4 at 4.09 Å)", "Au1 and Au2": "2 Au at 3.11 Å and 7 La at 3.17 to 3.26 Å", "Au3": "2 Zn at 3.00 Å and 7 La (4 at 3.19, 2 at 3.20 and 1 at 3.30 Å)", "Zn": "2 Au at 3.00 Å and 7 La (2 at 3.19, 4 at 3.20 and 1 at 3.32 Å)"}, "lowest_mixture_of_other_formulas": [{"formula": "LaAu", "space_group": "Cmcm", "share_of_atoms": 0.75, "formation_energy_eV_per_atom": -0.9, "structure_is_from": "the Materials Project"}, {"formula": "LaZn", "space_group": "Pm-3m", "share_of_atoms": 0.25, "formation_energy_eV_per_atom": -0.329, "structure_is_from": "the Materials Project"}], "energy_above_that_mixture_meV_per_atom": 16}, "notes_on_the_results": {"notes": ["The relaxed crystal is itself among the listed phases, one from Alexandria.", "The magnetic order is undecided, since no order with opposed spins was tried. DFT often gives a metal weak moments that the real one lacks, so this one's may not be real.", "Its states at the Fermi level have no value with spin–orbit coupling, since the ground state and the further runs with it and without it don't all have the same net moment, which may or may not be the coupling's doing."]}, "run_times": {"relaxation_and_ground_state": ["The learned potential PET-MAD, first guess at the structure, which DFT may not use (8 atoms): 15 s on 4 vCPUs (AMD EPYC).", "Our DFT code, r²SCAN single point, 5 runs (8 atoms): from 17 s (168 k-points, light settings) to 44 s (378 k-points) on 4 vCPUs (AMD EPYC), summing to 2.6 min.", "Our DFT code, r²SCAN single point (8 atoms, 378 k-points, spin-polarised): 31 s on 16 vCPUs (AMD EPYC).", "Our DFT code, r²SCAN relaxation (8 atoms, 168 k-points, spin-polarised, 6 steps): 52 s on 16 vCPUs (AMD EPYC).", "Our DFT code, r²SCAN single point with band energies (8 atoms, 378 k-points, bands at 197 k-points, spin-polarised): 52 s on 16 vCPUs (AMD EPYC).", "Our DFT code, r²SCAN single point with density of states (8 atoms, 108 k-points, 864-point k-mesh for the density of states, spin-polarised): 36 s on 16 vCPUs (AMD EPYC).", "Our DFT code, r²SCAN+SOC single point with density of states (8 atoms, 108 k-points, 864-point k-mesh for the density of states): 93 s on 16 vCPUs (AMD EPYC).", "Together these used 82 vCPU-minutes."]}}